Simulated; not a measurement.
{"series": "on α-cristobalite SiO₂(101) with 4.9 single silanols per nm², at a grafted M–OH: TiCl₄ binds at O–H and loses Cl as HCl", "what_changes": "the hydroxide or amide that is grafted beneath", "about": "These values are gathered from the members' own records, and the series may have further members that aren't given here. A pair of members is compared in the methods that have both. The methods disagree on it if two put it in opposite orders, each by more than any stated margin, and it's otherwise too close to tell if one is within that margin. Signs are counted likewise. A percentage is null where the mean size is within the margin. Agreement between methods doesn't show that they're right.", "quantities": [{"quantity": "the barrier from the lowest earlier minimum on the surface to the saddle, in eV", "methods_and_checks": [{"for": ["Al(OH)₂", "B(OH)₂", "Ga(OH)₂", "In(OH)₂", "La(OH)₂", "Mg(OH)", "Sn(OH)₃", "Ta(OH)₄", "Y(OH)₂", "Zr(OH)₃"], "about": "Plane-wave PAW DFT on slabs in VASP 6.6.1, with no zero-point terms. A learned potential proposed the structures, r²SCAN+rVV10 converged them, and any other method is a single point on those. This sort of step missed our check against measurements. Against 4 measured apparent activation energies, of silanes with silica's OH and of water with Al–CH₃, with zero-point terms added, r²SCAN+rVV10 was off by 0.27 eV on average (31% of their mean size), and too low in 2. On the same structures the error was 0.26 eV (30%) in HSE06-D3(BJ), 0.28 eV (33%) in rev-vdW-DF2, 0.48 eV (56%) in RPBE. Of 5 differences over 0.3 eV between those cases, r²SCAN+rVV10 had the right sign in 3, and was off by 0.45 eV (55%) on average. One reference was measured in supercritical CO₂, and one is our slope through two measured rates. No barrier of a metal precursor, or on a nitride, was checked. As a rough test of energies, one molecule's ligand exchanges in r²SCAN+rVV10 released this share of a whole cycle's measured heat, which includes the film's condensation: 72% for Al₂O₃. These checks, and any counts of repeated searches, are from calculations in our DFT code, another code. On our DFT code's structures for 81 cases, VASP's barriers and energies differed from that code's by a mean 0.016 eV in r²SCAN+rVV10 (1.4% of their mean size), by 0.009 eV or less in HSE06-D3(BJ) and RPBE (under 1%), and by 0.031 eV in rev-vdW-DF2 (3%). In the 38 quickest of 64 cases that were repeated whole, r²SCAN+rVV10's values differed by a median 0.013 eV (1%). But three of those searches ended with another path or site, and had values up to fourfold, or 1.5 eV, apart. RPBE has no dispersion term, so can put a state that dispersion binds, as it does a large adsorbed molecule, far too high. The methods' agreement is therefore also counted without it."}, {"for": ["Ge(OH)₃", "Zn(OH)"], "about": "Plane-wave PAW DFT on slabs in VASP 6.6.1, with no zero-point terms. A learned potential proposed the structures, r²SCAN+rVV10 converged them, and any other method is a single point on those. This sort of step missed our check against measurements. Against 4 measured apparent activation energies, of silanes with silica's OH and of water with Al–CH₃, with zero-point terms added, r²SCAN+rVV10 was off by 0.27 eV on average (31% of their mean size), and too low in 2. On the same structures the error was 0.26 eV (30%) in HSE06-D3(BJ), 0.28 eV (33%) in rev-vdW-DF2, 0.48 eV (56%) in RPBE. Of 5 differences over 0.3 eV between those cases, r²SCAN+rVV10 had the right sign in 3, and was off by 0.45 eV (55%) on average. One reference was measured in supercritical CO₂, and one is our slope through two measured rates. No barrier of a metal precursor, or on a nitride, was checked. As a rough test of energies, one molecule's ligand exchanges in r²SCAN+rVV10 released this share of a whole cycle's measured heat, which includes the film's condensation: 72% for Al₂O₃. These checks, and any counts of repeated searches, are from calculations in our DFT code, another code. On our DFT code's structures for 81 cases, VASP's barriers and energies differed from that code's by a mean 0.016 eV in r²SCAN+rVV10 (1.4% of their mean size), by 0.009 eV or less in HSE06-D3(BJ) and RPBE (under 1%), and by 0.031 eV in rev-vdW-DF2 (3%). In the 38 quickest of 64 cases that were repeated whole, r²SCAN+rVV10's values differed by a median 0.013 eV (1%). But three of those searches ended with another path or site, and had values up to fourfold, or 1.5 eV, apart. RPBE has no dispersion term, so can put a state that dispersion binds, as it does a large adsorbed molecule, far too high. The methods' agreement is therefore also counted without it. A value “on a cluster” is a hybrid's on the slab, corrected to the named method on a cluster that is cut from it, and so isn't independent of that hybrid's."}], "agreement": {"margin": 0.03, "all methods but RPBE and CCSD(T) on a cluster and ωB97M-V on a cluster": {"on_each_pair's_order": {"agree": 37, "disagree": 0, "too_close_to_tell": 8}}, "all methods": {"on_each_pair's_order": {"agree": 28, "disagree": 8, "too_close_to_tell": 9}}, "HSE06-D3(BJ) against r²SCAN+rVV10": {"on_each_pair's_order": {"agree": 37, "disagree": 0, "too_close_to_tell": 8}, "mean_difference": 0.018, "mean_absolute_difference_as_percent_of_the_mean_size": 5.1}, "rev-vdW-DF2 against r²SCAN+rVV10": {"on_each_pair's_order": {"agree": 37, "disagree": 0, "too_close_to_tell": 8}, "mean_difference": -0.1, "mean_absolute_difference_as_percent_of_the_mean_size": 11.6}, "RPBE against r²SCAN+rVV10": {"on_each_pair's_order": {"agree": 29, "disagree": 7, "too_close_to_tell": 9}, "mean_difference": -0.248, "mean_absolute_difference_as_percent_of_the_mean_size": 29.3}}}, {"quantity": "the largest rise on the whole way from the reactants to the products, any desorption included, in eV", "methods_and_checks": [{"for": ["Al(OH)₂", "B(OH)₂", "Ga(OH)₂", "In(OH)₂", "La(OH)₂", "Mg(OH)", "Sn(OH)₃", "Ta(OH)₄", "Y(OH)₂", "Zr(OH)₃"], "about": "Plane-wave PAW DFT on slabs in VASP 6.6.1, with no zero-point terms. A learned potential proposed the structures, r²SCAN+rVV10 converged them, and any other method is a single point on those. This sort of step missed our check against measurements. Against 4 measured apparent activation energies, of silanes with silica's OH and of water with Al–CH₃, with zero-point terms added, r²SCAN+rVV10 was off by 0.27 eV on average (31% of their mean size), and too low in 2. On the same structures the error was 0.26 eV (30%) in HSE06-D3(BJ), 0.28 eV (33%) in rev-vdW-DF2, 0.48 eV (56%) in RPBE. Of 5 differences over 0.3 eV between those cases, r²SCAN+rVV10 had the right sign in 3, and was off by 0.45 eV (55%) on average. One reference was measured in supercritical CO₂, and one is our slope through two measured rates. No barrier of a metal precursor, or on a nitride, was checked. As a rough test of energies, one molecule's ligand exchanges in r²SCAN+rVV10 released this share of a whole cycle's measured heat, which includes the film's condensation: 72% for Al₂O₃. These checks, and any counts of repeated searches, are from calculations in our DFT code, another code. On our DFT code's structures for 81 cases, VASP's barriers and energies differed from that code's by a mean 0.016 eV in r²SCAN+rVV10 (1.4% of their mean size), by 0.009 eV or less in HSE06-D3(BJ) and RPBE (under 1%), and by 0.031 eV in rev-vdW-DF2 (3%). In the 38 quickest of 64 cases that were repeated whole, r²SCAN+rVV10's values differed by a median 0.013 eV (1%). But three of those searches ended with another path or site, and had values up to fourfold, or 1.5 eV, apart. RPBE has no dispersion term, so can put a state that dispersion binds, as it does a large adsorbed molecule, far too high. The methods' agreement is therefore also counted without it."}, {"for": ["Ge(OH)₃", "Zn(OH)"], "about": "Plane-wave PAW DFT on slabs in VASP 6.6.1, with no zero-point terms. A learned potential proposed the structures, r²SCAN+rVV10 converged them, and any other method is a single point on those. This sort of step missed our check against measurements. Against 4 measured apparent activation energies, of silanes with silica's OH and of water with Al–CH₃, with zero-point terms added, r²SCAN+rVV10 was off by 0.27 eV on average (31% of their mean size), and too low in 2. On the same structures the error was 0.26 eV (30%) in HSE06-D3(BJ), 0.28 eV (33%) in rev-vdW-DF2, 0.48 eV (56%) in RPBE. Of 5 differences over 0.3 eV between those cases, r²SCAN+rVV10 had the right sign in 3, and was off by 0.45 eV (55%) on average. One reference was measured in supercritical CO₂, and one is our slope through two measured rates. No barrier of a metal precursor, or on a nitride, was checked. As a rough test of energies, one molecule's ligand exchanges in r²SCAN+rVV10 released this share of a whole cycle's measured heat, which includes the film's condensation: 72% for Al₂O₃. These checks, and any counts of repeated searches, are from calculations in our DFT code, another code. On our DFT code's structures for 81 cases, VASP's barriers and energies differed from that code's by a mean 0.016 eV in r²SCAN+rVV10 (1.4% of their mean size), by 0.009 eV or less in HSE06-D3(BJ) and RPBE (under 1%), and by 0.031 eV in rev-vdW-DF2 (3%). In the 38 quickest of 64 cases that were repeated whole, r²SCAN+rVV10's values differed by a median 0.013 eV (1%). But three of those searches ended with another path or site, and had values up to fourfold, or 1.5 eV, apart. RPBE has no dispersion term, so can put a state that dispersion binds, as it does a large adsorbed molecule, far too high. The methods' agreement is therefore also counted without it. A value “on a cluster” is a hybrid's on the slab, corrected to the named method on a cluster that is cut from it, and so isn't independent of that hybrid's."}], "agreement": {"margin": 0.03, "all methods but RPBE and CCSD(T) on a cluster and ωB97M-V on a cluster": {"on_each_pair's_order": {"agree": 32, "disagree": 4, "too_close_to_tell": 9}}, "all methods": {"on_each_pair's_order": {"agree": 23, "disagree": 14, "too_close_to_tell": 8}}, "HSE06-D3(BJ) against r²SCAN+rVV10": {"on_each_pair's_order": {"agree": 32, "disagree": 4, "too_close_to_tell": 9}, "mean_difference": -0.025, "mean_absolute_difference_as_percent_of_the_mean_size": 6.1}, "rev-vdW-DF2 against r²SCAN+rVV10": {"on_each_pair's_order": {"agree": 38, "disagree": 0, "too_close_to_tell": 7}, "mean_difference": -0.118, "mean_absolute_difference_as_percent_of_the_mean_size": 12.6}, "RPBE against r²SCAN+rVV10": {"on_each_pair's_order": {"agree": 27, "disagree": 12, "too_close_to_tell": 6}, "mean_difference": -0.204, "mean_absolute_difference_as_percent_of_the_mean_size": 33.2}}}, {"quantity": "the saddle's energy from the gas, in eV"}, {"quantity": "the adsorption energy, in eV"}, {"quantity": "the reaction energy, in eV"}]}